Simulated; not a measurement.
{"step": "MoBr4* + H* → MoBr3* + HBr*", "covered_by": "H*, 20 in the cell, or 14.8 a nm²", "face": "Mo₃Si(110)", "about": "Part of a network of reactions for the thermal atomic layer deposition of Mo3Si on itself. The slab was cut from the crystal at rev-vdW-DF2's lattice (a = 4.891 Å), and is 6.7 Å thick, with its lowest 44% of atoms held and Si outermost. In rev-vdW-DF2 it had the lowest surface energy of 15 endings of 5 low-index faces that aren't polar, each in its smallest cell, at chemical potentials midway between those of the film's equilibria with its two neighbouring solids. In rev-vdW-DF2's tests of this slab with Cl, CO and an adatom, a finer k-mesh than the energies' moved an energy of adsorption by up to 0.008 eV (0.5%), a wider cell (where the site was the same) by 0.005 eV (0.3%), and more held layers by 0.05 eV (3.1%), where the percentages are of those energies' mean size.", "method": "Plane-wave PAW DFT in our DFT code. rev-vdW-DF2 made the structures and vibrations, from starts that learned potentials proposed, and r²SCAN+rVV10, optB88-vdW and RPBE are single points on those structures. optB88-vdW is close kin to rev-vdW-DF2, so their agreement shows little. RPBE has no dispersion, so it binds large fragments too weakly, to the slab and to each other. A star marks what is adsorbed. Energies are electronic, with no zero-point energy unless they say so. PET-MAD ran with D3 dispersion. The slab is Mo48Si24, with its lowest 32 atoms held, in a cell of 1.35 nm² by 22.5 Å, with a dipole correction. Its k-mesh is 2×2 shifted for structures and 3×3 shifted for energies, which are extrapolated from a Gaussian smearing of 0.2 eV. Each energy had a search for lower electronic states. rev-vdW-DF2's also tested for a magnet, and the other methods have spin only where it found one. In a bond or a structure the slab's atoms are marked (s) and the layer's (l), and z is from the slab's highest atom under the layer alone. Atoms count as bonded within 1.22 times the sum of their covalent radii plus 0.1 Å, and hollows of different stacking aren't told apart. Wavenumbers are with the slab held still, so by the reduced mass the stretch of a bond to one of its atoms is too low, by up to about half where that atom is much the lighter. The layer is held still too, so the stretch of a heavy atom's bond to one of its light atoms can be several times too low. The layer's copies are spectators, and whatever the equation names is added to them. Every structure has that same count, which stay whole on the slab but are arranged anew, and its energy is taken against the layer alone, as its own search arranged it, which needn't be the lowest way. What is added can squeeze the spectators into the rest of a small cell, which can cost more than on a wide face at this coverage. Only a metal atom that is added, bare or in a complex, may bond to spectators, and not if one of its ligands is their like. Any other bond to one counts as another species, and so as another step. Whether such a layer would form, or last at a process's temperature, isn't tested here. Each reactant and product is at its lowest found, in a cell of its own with the whole layer. But MoBr4* was sought by landing the free molecule, so a lower form may lie behind a barrier. A path may pass through such a form, and the values still count from the given one.", "the_layer_alone_in_rev-vdW-DF2": {"copies_by_their_bonds": {"H to 1 Mo": 8, "H to 3 Mo": 7, "H to 1 Si": 4, "H to 1 Mo and 1 Si": 1}}, "search": "The learned potential PET-MAD began 36 scans and 80 guesses with the bonds half made, tried tops in 80 further arrangements of the spectators, and refined the lowest. DFT tried 2 of its lowest paths, and a lower one may exist. Moves between sites, of the spectators too, are taken to be faster than the step.", "known_errors": ["Against 15 barriers of small molecules on Ru, Rh, Ir and NiAl, derived from measurements (three are those of functionals that match molecular beams, one of them RPBE), the mean absolute error was 0.41 eV (46% of the mean size) in rev-vdW-DF2, 0.50 (55%) in r²SCAN+rVV10, 0.35 (39%) in optB88-vdW and 0.16 (18%) in RPBE. On average rev-vdW-DF2 put the 7 from the gas 0.56 eV (77%) too low, the 5 splittings on the surface 0.29 eV (31%) too low and the 3 recombinations 0.28 eV (22%) too high. In rev-vdW-DF2, 29 differences between them of over 0.2 eV (0.87 on average) were 58% off, and 86% had the right sign. So rev-vdW-DF2 missed our pass mark (0.2 eV and 25%, with differences under 50% off and 85% right in sign). RPBE met it. Trends between faces are barely tested. No measured case had a halogen, a precursor or a large ligand, or was on Mo or a silicide.", "In all 26 whole reactions that were checked against tabulated enthalpies (of metal halides, carbonyls and RuO₄), all four methods put the way from the gaseous precursor to the film too far uphill, by a mean 1.6 to 1.9 eV a molecule (47% to 57% of the mean size). Their spread doesn't show this error, and how it's shared among the steps is unknown.", "That check is of clean faces. Among spectators only two values were checked, water's binding among O on Ru and CO's barrier to burning among O on Rh (with 0.44 of a layer, against the measured 0.5), and the mean absolute error was 0.18 eV (20% of the mean size) in rev-vdW-DF2, 0.33 (37%) in r²SCAN+rVV10, 0.18 (21%) in optB88-vdW and 0.27 (30%) in RPBE. These are too few for a pass.", "A lower arrangement may exist. A fragment that is no step's reactant has seldom had such a start.", "Of 161 random states and tops on covered faces, a search twice as long from another seed found one lower by over 0.1 eV for 29 (18%), by 1.12 eV at most, and only a higher one for 25. It found one for 1 of the 2 that had none.", "In 14 random cases with no spin in the narrower cells, VASP's r²SCAN+rVV10 gave the saddles' heights over their two ends within 0.008 eV of this program's on average (1.0% of their mean size), and 0.04 eV at worst."], "outcome": "The top is a saddle that was converged on DFT's forces, with a negative curvature along its mode. DFT relaxations from its two sides gave the structures before and after it. Those could stop at 0.05 eV/Å, so either may be a shelf and no true minimum.", "top_above_the_reactants_eV": {"covered": {"rev-vdW-DF2": 2.07, "r²SCAN+rVV10": 2.19, "optB88-vdW": 2.15, "RPBE": 1.95, "range": "0.24 eV, 11% of their mean size (0.12 eV without RPBE)"}}, "rates": {"about": "By transition-state theory, at kT/h over the highest in free energy of the top and the two sides, with no tunnelling, diffusion or count of equivalent paths. Where two fragments meet, a constant is per site, and is to be multiplied by both coverages. The adsorbate's atoms vibrate harmonically on a rigid slab, with imaginary modes and those under 50 cm⁻¹ raised to that, which understates the entropy of what is loosely bound. They leave out the layer's own vibrations and the entropy of its arrangements. The products apart have no energy here, so no rise to them is counted.", "°C": [200, 300, 400], "forward": {"rev-vdW-DF2_zero_point_change_to_the_top_eV": -0.11, "rev-vdW-DF2_prefactor_over_the_top_at_300_°C_per_s": "1.3e+13", "log10_rate_constant_per_s": {"rev-vdW-DF2": [-7.8, -4.1, -1.5], "r²SCAN+rVV10": [-9.1, -5.2, -2.4], "optB88-vdW": [-8.7, -4.8, -2.1], "RPBE": [-6.5, -3.1, -0.6], "range": [2.6, 2.1, 1.8], "range_without_RPBE": [1.3, 1.1, 0.9]}}}, "in_rev-vdW-DF2": {"apart": {"MoBr4*": "Mo to 1 Mo and 2 Si; Br to 1 Mo (×2); Br to 1 Si (×2)", "H*": "H to 1 Si"}, "along_the_path": {"before": {"eV_against_the_top_on_the_structures_mesh": -0.94, "parting_Mo1–Br3_Å": 2.61, "forming_Br3–H6_Å": 3.13, "bonded": "Mo to 3 Mo and 2 Si; Br to 1 Mo (×2); H to 1 Mo"}, "top": {"eV_against_the_top_on_the_structures_mesh": 0.0, "parting_Mo1–Br3_Å": 4.0, "forming_Br3–H6_Å": 1.87, "bonded": "Mo to 4 Mo and 2 Si; Br to 1 Mo (×2); H to 1 Mo"}, "after": {"eV_against_the_top_on_the_structures_mesh": -0.5, "parting_Mo1–Br3_Å": 5.1, "forming_Br3–H6_Å": 1.45, "bonded": "Mo to 4 Mo and 2 Si; Br to 1 Mo (×2)"}}, "at_the_top": {"bonds_to_the_slab_Å": {"Mo1–Si(s)": [2.43, 2.55], "Mo1–Mo(s)": [2.75, 2.8, 3.24, 3.46], "Br2–Mo(s)": [2.64], "Br5–Mo(s)": [2.63], "H6–Mo(s)": [1.99]}, "own_bonds_Å": {"Mo1–Br2": 2.63, "Mo1–Br4": 2.57, "Mo1–Br5": 2.58, "Br3–H6": 1.87}, "bader_charge_e": -1.01, "bader_charges_e": {"Mo1": 0.71, "Br2": -0.42, "Br3": -0.42, "Br4": -0.45, "Br5": -0.4, "H6": -0.03}, "work_function_eV": {"the_layer_alone": 5.22, "with_it": 5.49}, "wavenumbers_cm-1": "648i 36 51 60 65 68 91 114 117 121 139 151 162 186 224 238 641 780", "to_the_nearest_spectators_Å": ["H6–H(l) 1.84", "H6–H(l) 1.89", "Br3–H(l) 2.57"]}}, "notes": ["The clean face's top is no saddle."], "doubts": ["Some of these results are doubtful; see the notes after them."], "notes_on_the_results": {"doubts": ["In rev-vdW-DF2 2 of 5 starts of MoBr4* didn't stay as they were. The lowest of those bonded to a spectator, or changed or pushed off one, 0.33 eV below the given state, which may be short-lived.", "On PET-MAD 58 of 112 starts of MoBr4* on the clean face broke up, so it may split as it lands. Its state is only the lowest that stayed whole."]}, "run_times": ["a search for a fragment's layers with the learned potential PET-MAD (104 atoms): 1,509 s on 16 vCPUs (AMD EPYC).", "anneals by molecular dynamics, and relaxations with a learned potential, and not DFT (92 atoms): 93 s on one shared H100.", "relaxations with a learned potential, and not DFT (92 atoms): 1 s on one shared H100.", "rev-vdW-DF2 relaxation of a slab in our DFT code, 5 runs (92 atoms): 98 to 196 s each on 16 vCPUs (AMD EPYC, Intel Xeon).", "rev-vdW-DF2 single point on a slab in our DFT code, with a search for lower electronic states, 3 runs (92 to 98 atoms): 21 to 418 s each on 16 vCPUs (AMD EPYC, Intel Xeon).", "a search for a fragment's poses with the learned potential PET-MAD (77 atoms): 1,375 s on 16 vCPUs (AMD EPYC).", "a search for a step's saddles with the learned potential PET-MAD, 2 runs (78 to 98 atoms): 3,431 to 4,453 s each on 16 vCPUs (AMD EPYC).", "a search for a fragment's poses among spectators with the learned potential PET-MAD (97 atoms): 701 s on 16 vCPUs (Intel Xeon).", "rev-vdW-DF2 search for a saddle and its ends in our DFT code, with the learned potential PET-MAD choosing the steps (98 atoms): 1,732 s on 16 vCPUs (Intel Xeon).", "r²SCAN+rVV10 single point on a slab in our DFT code, with a search for lower electronic states, 2 runs (92 to 98 atoms): 191 to 237 s each on 16 vCPUs (AMD EPYC, Intel Xeon).", "optB88-vdW single point on a slab in our DFT code, with a search for lower electronic states, 2 runs (92 to 98 atoms): 77 to 182 s each on 16 vCPUs (AMD EPYC, Intel Xeon).", "RPBE single point on a slab in our DFT code, with a search for lower electronic states, 2 runs (92 to 98 atoms): 54 to 59 s each on 16 vCPUs (AMD EPYC, Intel Xeon).", "rev-vdW-DF2 force constants of an adsorbate by finite differences in our DFT code (98 atoms): 1,669 s on 16 vCPUs (Intel Xeon)."]}